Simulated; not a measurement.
{"formula": "VRhPt2", "space_group": "P4/mmm", "property": "magnetic moments under pressure", "method": {"name": "r²SCAN, from cells of slightly less and more volume with the shape and atoms relaxed, at 0 K", "program": "dft", "known_error": "In our tests of r²SCAN on three strongly magnetic metals, the net moment's fall with pressure was within 12% of the measured one in two of them, but three times too small in YFe₂, and in 29 crystals whose d ln m/d ln V was 1 or more, another meta-GGA found no magnetic order in half, and typically differed by a factor of two in the rest."}, "notes": ["The values leave out spin–orbit coupling.", "The remaining notes are on the crystal's structure and ground state.", "r²SCAN can give a metal moments that are too large, or that the real one lacks, and can choose the wrong order."], "values": {"log_moment_slope_with_log_volume": 3.11, "hydrostatic_bulk_modulus_GPa": 254}, "structure": {"cell": {"a": 3.829, "c": 3.911}, "sites": [["V", "1a", 0, 0, 0], ["Rh", "1c", 0.5, 0.5, 0], ["Pt", "2e", 0, 0.5, 0.5]], "relaxed_in": "r²SCAN", "starting_structure": "a calculated one from the Alexandria database"}, "ground_state": {"method": "r²SCAN", "program": "dft", "energy_above_hull_meV_per_atom": 0, "magnetic_order": "ferromagnetic"}, "notes_on_the_results": {"notes": ["With 2% less and more volume (steps of 0.02 in ln V), and the shape and atoms relaxed, in the same magnetic order, the pressure changes by +5.36 and −4.81 GPa, which is a bulk modulus of 254 GPa. Each 1% of volume changes a by 0.33% and c by 0.35%.", "The integral of the spin density's size, which is 0.59 μB per atom, changes by −5.96% when squeezed and by +6.46% when stretched, so d ln m/d ln V is 3.11. The net moment changes by +0.032 and −0.039 μB per formula unit."]}, "run_times": {"this_property": ["r²SCAN relaxation in a fixed cell, 5 runs (4 atoms, 3,456 k-points, spin-polarised, 1 step): 7 to 16 s each on 16 vCPUs (AMD EPYC), summing to 58 s."]}}